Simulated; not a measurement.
{"formula": "La6Co2Au", "space_group": "Immm", "property": "orbital make-up of the electronic states", "method": {"name": "r²SCAN, with Löwdin's projections of the states", "program": "our DFT code", "known_error": "In our tests on 61 crystals, our DFT code and VASP agreed within 0.05 eV on a centre and 1 point on a share nine times in ten, but another choice of orbitals often changes a share by 10 to 60% of itself, and typically moves a centre by 0.1 eV, or by 0.3 for an early metal's d and 0.7 for a metal's p."}, "notes": ["Our DFT code projects the states on free atoms' orbitals, made orthogonal by Löwdin's method, and our own script averages over energy, so counts and shares are approximate.", "A shell's centre is the mean energy of the middle 80% of its filled states, over all its element's atoms, and its marks are the means around their 10% and 90% points. Its count includes its share of the bonds, so a formally empty shell has one too.", "Energies are from the Fermi level, and states are counted down to −12 eV, or −17 for La 5d. A shell may have gaps between its marks, so its centre is a mean and needn't be a level. Weight in a distant band can pull a mark far out, and the centre too.", "Densities of states are of both spins, and are converged to about 5%, except beside narrow peaks and in dips. Those at the Fermi level are averaged over about 0.1 eV, so beside a steep edge they take in its tail.", "The rest of the states lies in shells that aren't named, such as most elements' outer s, or in no orbital, as between the atoms. Most metals' empty p shells aren't projected on, so their neighbours' counts and shares take in part of that weight.", "The d shell of La is wide enough to take in part of the neighbours' states, so its weight in the filled states and at the Fermi level can be too high.", "The f shell of La is empty in the free atom, so its count is mixed in from other states, and its weight in the filled states and at the Fermi level depends much on the projection.", "These states are calculated without spin–orbit coupling, which would split Au 5d.", "The remaining notes are on the crystal's structure and ground state.", "r²SCAN puts the magnetic metals Cr, Fe and Co too low in energy beside many of their compounds, so one that has been made can seem unstable, most of all where that element is among its competing phases."], "structure": {"cell": {"a": 9.322, "b": 10.334, "c": 10.459}, "sites": [["La", "8l", 0, 0.2924, 0.2046], ["La", "8m", 0.1976, 0, 0.1651], ["La", "8n", 0.311, 0.3286, 0], ["Co", "4g", 0, 0.1585, 0], ["Co", "4i", 0, 0, 0.361], ["Au", "2b", 0, 0.5, 0.5], ["Au", "2d", 0.5, 0, 0.5]], "relaxed_in": "r²SCAN", "starting_structure": "a calculated one from the Alexandria database"}, "values": {"filled_shells": {"La 5d": {"electrons_per_atom": 2.3, "centre_eV": -1.48, "lower_mark_eV": -3.5, "upper_mark_eV": -0.3}, "La 4f": {"electrons_per_atom": 0.2, "centre_eV": -1.26, "lower_mark_eV": -2.9, "upper_mark_eV": -0.3}, "Co 3d": {"electrons_per_atom": 7.9, "centre_eV": -1.58, "lower_mark_eV": -2.1, "upper_mark_eV": -0.8}, "Au 5d": {"electrons_per_atom": 9.5, "centre_eV": -4.71, "lower_mark_eV": -5.2, "upper_mark_eV": -4.2}}, "states_at_the_fermi_level_per_eV_per_atom": 0.83, "mean_states_per_eV_per_atom_in_ranges_from_the_fermi_level": {"−1.5 to 0 eV": 1.23, "−0.3 to 0 eV": 0.8, "0 to 0.3 eV": 0.78, "0 to 1.5 eV": 1.3}, "shares_at_the_fermi_level_percent": {"La 5d": 66, "Co 3d": 12, "La 4f": 6, "Au 5d": 1, "the rest": 15}, "states_at_the_fermi_level_per_eV_per_atom_of_its_element": {"La 5d": 0.82, "La 4f": 0.081, "Co 3d": 0.44, "Au 5d": 0.07}}, "ground_state": {"method": "r²SCAN", "program": "our DFT code", "energy_above_hull_meV_per_atom": 49, "magnetic_order": "none"}, "notes_on_the_results": {"notes": ["Within 1.5 eV of the Fermi level the density of states, per eV and atom and averaged over about 0.1 eV, is highest (2.08) at the lower end of that range. Within 1.5 eV of the Fermi level it is lowest (0.68) at +0.25 eV."]}, "run_times": {"this_property": ["Our DFT code, r²SCAN single point with density of states (18 atoms, 5×5×5 k-mesh, 10×10×10 k-mesh for the density of states): 2.6 min on 16 vCPUs (AMD EPYC)."]}}